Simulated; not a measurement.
{"formula": "ErCuS2", "space_group": "Pnma", "property": "lattice thermal conductivity", "of": {"temperature_K": 600}, "method": {"name": "the phonons' Boltzmann equation with three-phonon, four-phonon and isotope scattering, and wave-like tunnelling between branches, on forces from r²SCAN", "program": "Our DFT code, phono3py 4.13 and FourPhonon 1.3, with our own scripts for the force constants", "known_error": "In our tests near 300 K, some in PBEsol, crystals that were too anharmonic for this method or had imaginary modes came out at 0.3 to 4 times the measured value."}, "notes": ["An element's sites are numbered in the order in which the structure lists them.", "Wavevectors q are in the reciprocal axes of the conventional cell.", "Our tests of these vibrations against measurement had no crystal with a partly filled 4f shell in the core.", "The remaining notes are on the crystal's structure and ground state.", "Er is calculated as trivalent, with its 4f electrons held in the core, so their moment and levels are left out. Its PAW file is pslibrary's, regenerated with an added f projector that was set by agreement with VASP.", "r²SCAN puts Cu's and Ag's filled d levels too high, so such a compound's gap is typically 0.6 to 1.1 eV too narrow, and can close."], "caution": "Some of these results are doubtful; see the notes after them.", "structure": {"cell": {"a": 13.278, "b": 3.911, "c": 6.214}, "sites": [["Er", "4c", 0.1341, 0.25, 0.0003], ["Cu", "4c", 0.4556, 0.25, 0.1215], ["S", "4c", 0.2956, 0.25, 0.2595], ["S", "4c", 0.4603, 0.25, 0.744]], "relaxed_in": "r²SCAN", "starting_structure": "a measured one from the Crystallography Open Database"}, "values": {"conductivity_W_per_m_K": null}, "ground_state": {"method": "r²SCAN", "program": "our DFT code", "energy_above_hull_meV_per_atom": 0, "magnetic_order_without_4f_moments": "none"}, "notes_on_the_results": {"notes": ["The conductivity isn't settled, since in displacements as large as thermal motion's at 600 K the cubic forces are 31.0% of the harmonic ones, and we trust force constants of the lattice at rest only up to 30%. The fitted force constants give no imaginary phonon.", "Its phonons' widths are on average 12.6% of their frequencies, where we trust this perturbation theory only up to 8%. Without four-phonon scattering, whose calculated rates are unsure once they are so high, the mean width would be 5.9%. The solution itself came to 1.08 W/(m K), as a mean over directions. That and the figures below may be far off, and count as no values. In our tests, crystals that were too anharmonic mostly came out at 0.4 to 0.9 times their measured conductivities, but CuI at 4 times. The force constants were fitted to the forces in 86 randomly displaced supercells, with Born charges found by perturbation theory in our DFT code with r²SCAN.", "By direction, the solution came to 1.03 W/(m K) along a, 1.25 along b and 0.95 along c.", "The heat capacity is 2.01 MJ/(m³ K). In displacements as large as classical thermal motion's, the cubic forces are 31% of the harmonic ones. The strongest bonds set that figure, which says little of a loosely held atom. Over all the modes, most of which carry little heat, the phonons' widths are on average 12.6% of their frequencies, and would be 5.9% without four-phonon scattering. Four-phonon collisions make 25% of the scattering of those that carry the heat.", "Half of the heat is carried by phonons below 36 cm⁻¹, and nine tenths below 82, in a spectrum that reaches 372 and whose widest gap runs from 149 to 195. Half is carried by free paths of over 19 nm, in modes that hold 0.41% of the heat capacity. Half is carried by phonons that are faster than 2.2 km/s, and half by those that live longer than 8.3 ps. These medians follow whichever modes still carry the heat, so more scattering can raise them.", "By frequency, in steps of 20 cm⁻¹ from zero, the shares of the heat are 14, 47, 22, 6, 1, 2, 2 and 0%, with 5% above 160. By branch, counted from the lowest at each wavevector, the first 6 carry 20, 28, 21, 10, 6 and 1%, and the other 42 together 13%.", "These are the 8 modes with the largest shares of the heat on this mesh of 585 wavevectors, each with its number of equivalent wavevectors, its frequency, speed and lifetime, and their joint share: branch 3 at q = (1/5, 0, 0), ×2, 22 cm⁻¹, 4.3 km/s, 32 ps, 4.6%; branch 1 at q = (1/5, 0, 0), ×2, 10 cm⁻¹, 2.0 km/s, 120 ps, 3.8%; branch 3 at q = (0, 0, 1/9), ×2, 29 cm⁻¹, 4.7 km/s, 16 ps, 3.5%; branch 2 at q = (0, 1/13, 0), ×2, 14 cm⁻¹, 2.2 km/s, 60 ps, 3.2%; branch 4 at q = (1/5, 0, 1/9), ×4, 37 cm⁻¹, 4.5 km/s, 9.8 ps, 3.1%; branch 2 at q = (1/5, 1/13, 0), ×4, 21 cm⁻¹, 2.4 km/s, 27 ps, 2.8%; branch 3 at q = (1/5, 1/13, 0), ×4, 36 cm⁻¹, 4.1 km/s, 9.0 ps, 2.6%; branch 3 at q = (0, 1/13, 0), ×2, 31 cm⁻¹, 4.5 km/s, 10 ps, 2.4%. The modes nearest Γ also stand for the longer waves that the mesh misses, so their shares, and those of the lowest frequencies, depend on the mesh. The four-phonon rates are sampled at random, so the lifetime and share of a mode that is scattered mostly that way can be far off.", "It would be 42% higher without four-phonon scattering, the same with one isotope of each element, and the same by relaxation times, which treat every collision as resisting the flow. Tunnelling between modes gives 22% of it, or 0.24 W/(m K), which is left out of the shares of the heat above. Our own correction for the longest sound waves, which phono3py's mesh samples poorly, gives 12% of the conductivity. In grains of 100 nm, whose walls scatter every phonon, it is 0.87 W/(m K), or 81% as much. That includes 0.24 W/(m K) of tunnelling, which was calculated again with the walls' scattering added to the modes' widths. Of the heat in those grains, tunnelling aside, half is carried below 39 cm⁻¹ and nine tenths below 112, and the lowest three branches carry 63%. With tunnelling, the conductivity within such a grain is 0.76 W/(m K) along a, 1.07 along b and 0.79 along c. Tunnelling isn't calculated again for the mean values without four-phonon scattering and with one isotope of each element, but is held at 0.24 W/(m K).", "By the fitted force constants, the lowest optical mode at Γ is 36 cm⁻¹, moving the atoms mostly along b, with 53% of its kinetic energy on Er, 30% on Cu and 17% on S; and the lowest mode of the waves that double the cell, at q = (1/2, 0, 0), is 24 cm⁻¹, moving the atoms mostly along b, with 56% of its kinetic energy on Er, 24% on Cu and 20% on S (10% on S2). Under 40 cm⁻¹ the fit can be off by tens of cm⁻¹, and can hide a weak instability. A mode can be low because its atoms are heavy, so these shares needn't show which atom is held most loosely.", "At 600 K its phonons are strongly damped. Heat then also shifts their frequencies, which is left out, and can change the value by a third or more. The 4f levels of Er, which scatter phonons and hold heat in a real crystal, are left out.", "A separate calculation of its harmonic spectrum, by frozen waves, found no imaginary mode at its own wavevectors."]}, "run_times": {"this_property": ["Drawing of randomly displaced supercells: 2 s on 4 vCPUs (AMD EPYC).", "Our DFT code, r²SCAN single point, 90 runs: from 11 s (48 atoms, 10 k-points) to 58 s (80 atoms, 16 k-points) on 16 vCPUs (AMD EPYC), summing to 38 min.", "Our DFT code, r²SCAN DFPT permittivity and Born charges with their ground state (16 atoms, 48 k-points, 384-point k-mesh for the field's response in a reduced basis): 4.0 min on 16 vCPUs (AMD EPYC).", "phono3py and FourPhonon, phonon Boltzmann transport with three-phonon scattering and randomly sampled four-phonon processes, after a fit of force constants to given forces (16 atoms, 585 three-phonon q-points): 5.9 min on 16 vCPUs (AMD EPYC).", "Together these used 13 vCPU-hours."]}}